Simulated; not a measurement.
{"formula": "Ag2TeSe2", "space_group": "C2/m", "property": "Bader charges", "method": {"name": "r²SCAN+rVV10, with Bader's analysis of the density", "program": "our DFT code", "known_error": "In our tests on over 100 crystals, our DFT code's and VASP's mean charges of an element differed by 0.01 e in the median, and by about 0.3 e at most, in perchlorates, where our DFT code's match a calculation with all the electrons."}, "notes": ["A Bader charge is not an oxidation state: in a salt it's usually smaller, and in an alloy it also counts how the atoms share the space.", "Our own script averages the atoms' charges, and gives any maximum of the density on a bond between two like atoms of a non-metal or metalloid to those atoms.", "Electrons between the atoms, as in an electride, count as an atom's unless the density has a maximum there.", "The values leave out spin–orbit coupling."], "values": {"mean_charges_e": {"Ag": 0.29, "Te": 0.4, "Se": -0.49}, "mean_basin_volumes_Å3": {"Ag": 19.2, "Te": 32.2, "Se": 24.7}}, "structure": {"cell": {"a": 8.122, "b": 3.854, "c": 7.768, "beta": 99.73}, "sites": [["Ag", "4i", 0.1648, 0, 0.5956], ["Te", "2a", 0, 0, 0], ["Se", "4i", 0.4789, 0, 0.732]], "relaxed_in": "r²SCAN+rVV10", "starting_structure": "a calculated one from the Alexandria database"}, "ground_state": {"method": "r²SCAN+rVV10", "program": "our DFT code", "energy_above_hull_meV_per_atom": 86, "magnetic_order": "none"}, "run_times": {"this_property": ["Our DFT code, r²SCAN+rVV10 single point with Bader charges (5 atoms, 784 k-points): 10 s on 16 vCPUs (AMD EPYC)."]}}